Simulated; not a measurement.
{"formula": "La8CoRu2", "space_group": "C2/m", "property": "relaxed structure and formation energy", "method": {"name": "r²SCAN", "program": "our DFT code", "known_error": "On alloys and other crystals with few anions or none in our tests, it missed measured formation enthalpies by 0.05 eV per atom and volumes by 1.5% on average. Its competing phases and elements may have used any of our builds. Put on one zero, their energies agreed within 0.13 meV per atom in nine of ten, but about one magnetic run in fifty ended in another state."}, "notes": ["A learned potential took the relaxation's first steps, and DFT finished it. No distortion of lower symmetry was looked for, except any that an order of spins or orbitals brings, so the crystal may be unstable against one.", "The hull is built from a list of measured and predicted phases of these elements, in the same method. Most of those were relaxed by a learned potential and then loosely by DFT, which in a few left the potential's cell as it was.", "In our tests the cohesive energies of 22 transition metals missed by 0.4 eV per atom on average, and a compound carries its elements' errors in proportion.", "The states at the Fermi level are averaged over about 0.1 eV.", "A label such as La1 counts that element's sites, in the structure's order.", "The formation energy is relative to double hcp La, ferromagnetic fcc Co (lower in r²SCAN than its usual form) and hcp Ru.", "Our list of phases has no other structure of this formula, so none was compared.", "r²SCAN puts the magnetic metals Cr, Fe and Co too low in energy beside many of their compounds, so one that has been made can seem unstable, most of all where that element is among its competing phases. In our tests, the formation energies of CoSb, Co₂P, Zr₂Co, HfCo₂, FeGe, FeSi and Cr₃Si lay about 0.1 to 0.2 eV per atom above measured ones, but those of Pt's alloys with Cr or Fe (CrPt₃, FePt, FePt₃ and Fe₃Pt) lay about as far below."], "structure": {"cell": {"a": 12.451, "b": 8.829, "c": 6.562, "beta": 102.94}, "sites": [["La", "4i", 0.155, 0, 0.7949], ["La", "4i", 0.4109, 0, 0.2291], ["La", "8j", 0.1282, 0.2068, 0.2876], ["Co", "2a", 0, 0, 0], ["Ru", "4i", 0.3183, 0, 0.6073]], "relaxed_in": "r²SCAN", "before_relaxation": {"source": "a calculated one from the Alexandria database", "space_group": "C2/m", "cell": {"a": 12.533, "b": 8.857, "c": 6.586, "beta": 104.11}, "sites": [["La", "4i", 0.1469, 0, 0.7801], ["La", "4i", 0.4104, 0, 0.2298], ["La", "8j", 0.1342, 0.2084, 0.2776], ["Co", "2a", 0, 0, 0], ["Ru", "4i", 0.3145, 0, 0.5766]]}}, "values": {"formation_energy_eV_per_atom": -0.152, "energy_above_hull_meV_per_atom": 71, "cohesive_energy_eV_per_atom": 4.59, "band_gap_eV": 0.0, "states_at_fermi_level_per_eV_per_atom": 0.96, "unenhanced_sommerfeld_coefficient_mJ_per_K2_per_mol_of_atoms": 2.25, "density_g_per_cm3": 6.48, "volume_Å3_per_atom": 31.96, "magnetic_order": "none", "dimensions_of_bonding": 3, "is_polar": false, "nearest_neighbours_Å": {"La–Co": 2.59, "La–Ru": 2.6}, "neighbours": {"La1": "1 Co at 2.59 Å, 1 Ru at 2.60 Å (Co–La–Ru 177°) and 9 La at 3.75 to 3.90 Å", "La2": "2 Ru at 2.96 and 3.30 Å (107° apart) and 4 La (2 at 3.70, 1 at 3.75 and 1 at 3.77 Å)", "La3": "2 Ru at 2.72 and 3.33 Å, 1 Co at 2.84 Å and 7 La at 3.65 to 3.90 Å", "Co": "6 La (2 at 2.59 and 4 at 2.84 Å) [octahedron, angles 80 to 100°]", "Ru": "7 La at 2.60 to 3.33 Å"}, "lowest_mixture_of_other_formulas": [{"formula": "La4Ru", "space_group": "I4_1/amd", "share_of_atoms": 0.682, "formation_energy_eV_per_atom": -0.244, "structure_is_from": "Alexandria"}, {"formula": "LaCo", "space_group": "P6_3/mmc", "share_of_atoms": 0.182, "formation_energy_eV_per_atom": -0.07, "structure_is_from": "our own calculations"}, {"formula": "La2Ru", "space_group": "Pnma", "share_of_atoms": 0.136, "formation_energy_eV_per_atom": -0.319, "structure_is_from": "OQMD"}], "energy_above_that_mixture_meV_per_atom": 71}, "repeats": [{"of": "relaxation and ground state", "report": ["VASP relaxed La₈CoRu₂ again in r²SCAN, from our DFT code's structure but with its own starting spins, with VASP's own PAW files and energies of the elements. Our DFT code's values are in brackets.", "It has space group C2/m, with a = 12.431 Å (12.451 Å), b = 8.840 Å (8.829 Å), c = 6.553 Å (6.562 Å), β = 103.00° (102.94°), and no atom shifted by more than 0.026 Å within the cell.", "Formation energy: −0.152 eV per atom (−0.152).", "Volume: 31.89 Å³ per atom (31.96).", "Gap: 0.00 eV (0.00)."], "run_times": {"this_calculation": ["The learned potential PET-OMat, finite-difference Hessian to precondition DFT's relaxation, 2 runs (11 atoms): 9 to 15 s each on 4 vCPUs (Intel Xeon)."]}}], "notes_on_the_results": {"notes": ["No lower state came from starting with parallel or opposed spins."]}, "run_times": {"relaxation_and_ground_state": ["The learned potential PET-OMat, first guess at the structure, which DFT may not use (11 atoms): 10 s on 4 vCPUs (AMD EPYC).", "Our DFT code, r²SCAN single point, 4 runs (11 atoms): from 20 s (96 k-points, light settings) to 51 s (30 k-points, spin-polarised) on 4 vCPUs (AMD EPYC), summing to 1.9 min.", "Our DFT code, r²SCAN single point, 17 runs: from 14 s (11 atoms, 105 k-points, spin-polarised, light settings) to 91 s (22 atoms, 48 k-points, spin-polarised, light settings) on 16 vCPUs (AMD EPYC), summing to 9.8 min.", "Our DFT code, r²SCAN relaxation (11 atoms, 126 k-points, 9 steps): 32 s on 16 vCPUs (AMD EPYC).", "Our DFT code, r²SCAN single point with band energies (11 atoms, 144 k-points, bands at 205 k-points): 43 s on 16 vCPUs (AMD EPYC).", "Together these used 3.1 vCPU-hours."]}}